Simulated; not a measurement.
{"formula": "Mo9Se11", "space_group": "P6_3/m", "property": "dilute substitutional solute", "of": {"solute": "Si"}, "method": {"name": "r²SCAN supercell, relaxed in a fixed cell and corrected for its strain", "program": "dft", "known_error": "In pure non-magnetic metals, plain r²SCAN missed 22 measured heats of solution by 0.13 eV on average and up to 0.5, 32 changes of volume by 0.6 Å³ and up to 3.8, with transition metals' the worst, and 18 bindings with a vacancy by 0.07 eV and up to 0.2, and all three heats at saturation were 0.3 to 0.7 eV too high; no compound was checked."}, "notes": ["One atom of Si took the place of one of Se or Mo in a supercell of 80 atoms that repeats every 9.6 Å, and the atoms were relaxed in the fixed cell. Each of five unlike sites was calculated.", "An element's sites are numbered in the order in which the structure lists them."], "values": {"replaces": "Se", "site": ["Se", "12i", 0.0389, 0.3368, 0.0783], "heat_of_solution_from_its_element_eV": 0.91, "chemical_potential_of_the_replaced_atom_for_that_heat_from_its_element_eV": -1.12, "heat_of_solution_at_saturation_eV": 2.23, "change_of_volume_Å3_per_solute_atom": -1.6}, "structure": {"cell": {"a": 9.559, "c": 12.192}, "sites": [["Mo", "6h", 0.1789, 0.5007, 0.25], ["Mo", "12i", 0.1646, 0.6467, 0.0615], ["Se", "4f", "1/3", "2/3", 0.6031], ["Se", "6h", 0.0099, 0.6414, 0.25], ["Se", "12i", 0.0389, 0.3368, 0.0783]], "relaxed_in": "r²SCAN", "starting_structure": "a measured one from the Crystallography Open Database"}, "ground_state": {"method": "r²SCAN", "program": "dft", "energy_above_hull_meV_per_atom": 52, "magnetic_order": "none"}, "notes_on_the_results": {"notes": ["Its heat of solution on Se3 is 0.91 eV, counted from Si (space group Fd-3m). By these energies the host lies above a mixture of other phases, and so can't grow in equilibrium. The conditions that those would set stand in for its growth, with a chemical potential, counted from the element at 0 K, of −1.12 eV for Se. The heat would be 1.53 eV on Se1, 1.77 eV on Mo2, 1.85 eV on Se2 and 2.10 eV on Mo1. At saturation the heat on Se3 is 2.23 eV, with chemical potentials, counted from the elements at 0 K, of −1.32 eV for Si and −1.12 eV for Se, in equilibrium with elemental Mo, solid MoSe₂ from the Materials Project and solid Mo₃Si from the Materials Project. The higher the heat at saturation, the less dissolves. The host lies 52 meV per atom above its competing phases of other formulas, and is taken as level with them for the chemical potentials, which is a convention: setting them by the host and some of those phases could move a heat by many times that much.", "With the Si on Se3, relaxing moves the nearest atoms: 4 Mo by between 0.04 Å inwards and 0.10 Å outwards. The Si ends 0.72 Å off the site, and as nearest neighbours has 3 Mo at 2.39 to 2.53 Å and 1 Se at 2.82 Å. By the cell's stress and the host's bulk modulus, each atom of Si would shrink the crystal by 1.6 Å³, or 7% of a mean atom's volume. This state has no moments, and no run started with one on the solute.", "On Se1 the Si would change the volume by −3.0 Å³, ends 0.92 Å off the site, and has 2 Mo at 2.39 Å and 1 Se at 2.51 Å. On Mo2 it would change the volume by +0.3 Å³, and has 5 Se at 2.38 to 3.06 Å and 4 Mo at 2.71 to 2.91 Å. On Se2 it would change the volume by −0.3 Å³, and has 4 Mo at 2.44 to 2.56 Å. On Mo1 it would change the volume by −0.7 Å³, and has 4 Se at 2.41 to 2.58 Å and 6 Mo at 2.63 to 3.08 Å.", "No site between the atoms was calculated. Each cell was relaxed again after the Si had been pushed 0.3 Å off its place, so that no symmetry could hold it. That lowered the cell's energy by 0.19 eV for the lone Si on Se1, and the results above are for that form. A lower form may still have been missed. Zero-point motion and the entropy of vibrations are left out."]}, "run_times": {"this_property": ["Choice of a supercell: 2 s on 16 vCPUs (AMD EPYC).", "r²SCAN single point (40 atoms, 6×6×6 k-mesh): 4 s on one H100 GPU.", "r²SCAN single point, 14 runs: from 40 s (40 atoms, 6×6×6 k-mesh) to 13 min (80 atoms, 108 k-points, spin-polarised) on 16 vCPUs, summing to 69 min.", "r²SCAN relaxation in a fixed cell, 17 runs (80 atoms, 18 k-points): from 1.9 min (5 steps) to 8.2 min (spin-polarised, 7 steps) on 16 vCPUs (AMD EPYC), summing to 69 min.", "Together these used 37 vCPU-hours and 4 s of an H100.", "Its runs, timed or not, include those on the perfect crystal, but not any shared ones behind its elements' energies and its competing phases."]}}